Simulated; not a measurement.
{"formula": "C9H7FO2S", "space_group": "P-1", "property": "band gap", "method": {"name": "HSE06, without phonons or spin–orbit coupling, but for the values that name the coupling", "program": "dft", "known_error": "In our tests on crystals of molecules or rare-gas atoms, HSE06's gap was 2 to 4.6 eV narrower than our G₀W₀'s and 3.8 narrower than one measured band gap, though 0.3 above one edge of absorption."}, "notes": ["HSE06's band edges were sought on its k-mesh, at points where the ground state's bands lie at or near their edges, and where its own levels pointed to a narrower gap. So a place that symmetry doesn't fix is usually taken from those bands, and is only rough.", "Coordinates of k are in the reciprocal axes of the conventional cell."], "values": {"band_gap_eV": 5.12, "gap_type": "indirect", "valence_top_at": "zone-boundary point k = (0.5, −0.5, 0)", "conduction_bottom_at": "near k = (0.08, 0.09, −0.54)", "least_direct_gap_eV": 5.2, "least_direct_gap_at": "zone-boundary point k = (0.5, −0.5, 0)", "band_gap_with_spin_orbit_eV": 5.12}, "structure": {"cell": {"a": 7.115, "b": 7.747, "c": 8.446, "alpha": 109.07, "beta": 100.65, "gamma": 104.23}, "sites": [["C", "2i", 0.0093, 0.2569, 0.4146], ["C", "2i", 0.0851, 0.7932, 0.4945], ["C", "2i", 0.1277, 0.307, 0.3051], ["C", "2i", 0.2779, 0.569, 0.8902], ["C", "2i", 0.3424, 0.1414, 0.9559], ["C", "2i", 0.3606, 0.6624, 0.0697], ["C", "2i", 0.3879, 0.6236, 0.7851], ["C", "2i", 0.4241, 0.2313, 0.1372], ["C", "2i", 0.4517, 0.195, 0.85], ["H", "2i", 0.0347, 0.2784, 0.1747], ["H", "2i", 0.1692, 0.8366, 0.4136], ["H", "2i", 0.132, 0.4555, 0.8349], ["H", "2i", 0.2273, 0.4576, 0.3635], ["H", "2i", 0.195, 0.031, 0.898], ["H", "2i", 0.3274, 0.5551, 0.6444], ["H", "2i", 0.3944, 0.1291, 0.7086], ["O", "2i", 0.1572, 0.9598, 0.1755], ["O", "2i", 0.4303, 0.2089, 0.4402], ["S", "2i", 0.2896, 0.1579, 0.272], ["F", "2i", 0.2523, 0.6103, 0.171]], "relaxed_in": "r²SCAN+rVV10", "starting_structure": "a measured one from the Crystallography Open Database"}, "ground_state": {"method": "r²SCAN+rVV10", "program": "dft", "energy_above_hull_meV_per_atom": 367, "band_gap_eV": 4.27, "magnetic_order": "none"}, "notes_on_the_results": {"notes": ["Spin–orbit coupling doesn't change the gap in r²SCAN on this structure, and so is taken not to change HSE06's.", "The remaining notes are on the crystal's structure and ground state.", "Its volume ends 8% smaller than in the measured structure from which it began. The calculation leaves out thermal and zero-point expansion."]}, "run_times": {"this_property": ["HSE06 single point with band energies (40 atoms, 18 k-points, bands at 8 k-points): 25 s on 16 vCPUs (AMD EPYC).", "r²SCAN single point, 2 runs (40 atoms): 10 s (36 k-points) and 15 s (120 k-points) on 16 vCPUs (AMD EPYC).", "r²SCAN single point with band energies, 3 runs (40 atoms, 36 k-points): from 8 s (bands at 15 k-points) to 20 s (bands at 125 k-points) on 16 vCPUs (AMD EPYC), summing to 39 s.", "r²SCAN+SOC single point with band energies (40 atoms, 36 k-points, with a search for the band edges over many further k-points): 51 s on 16 vCPUs (Intel Xeon).", "Together these used 37 vCPU-minutes.", "Of these, the runs added for a study of the band edges with spin–orbit coupling (methods run: r²SCAN, r²SCAN+SOC) used 31 vCPU-minutes.", "A calculation may also rest on runs that weren't added for it."]}}